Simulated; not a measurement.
{"formula": "AlTaO4", "space_group": "Pnc2", "property": "lattice thermal conductivity", "of": {"temperature_K": 600}, "method": {"name": "the phonons' Boltzmann equation with three-phonon, four-phonon and isotope scattering, and wave-like tunnelling between branches, on forces from r²SCAN", "program": "The DFT code, phono3py 4.13 and FourPhonon 1.3, with our own scripts for the force constants", "known_error": "In our test of r²SCAN near 300 K on 7 crystals with such strongly damped phonons, it was typically a factor of 1.4 from the measured value, and mostly too low."}, "notes": ["The crystal is taken as perfectly ordered, and any mixing of its elements on one kind of site, as in a solid solution, would usually lower the conductivity, and greatly if their masses differ widely.", "The conductivity is a mean over directions, for the perfect lattice as it is at 0 K, whether or not that survives to this temperature.", "The force constants were fitted to the forces in 118 randomly displaced supercells, with Born charges found by perturbation theory with r²SCAN.", "The strongest bonds set the cubic forces' share, which says little of a loosely held atom.", "The carriers' medians are weighted by the heat that each mode carries, and that of the free path needn't be the product of the other two. These medians follow whichever modes still carry the heat, so more scattering can raise them.", "Branches are counted from the lowest at each wavevector.", "The phonons' mesh has 729 wavevectors, and a listed mode's share of the heat is that of all its equivalent wavevectors together. The modes nearest Γ also stand for the longer waves that the mesh misses, so their shares, and those of the lowest frequencies, depend on the mesh.", "Tunnelling between branches is in the conductivity, and is left out of the shares of the heat and of the medians.", "An element's sites are numbered in the order in which the structure lists them.", "Wavevectors q are in the reciprocal axes of the conventional cell.", "The values leave out spin–orbit coupling.", "The remaining notes are on the crystal's structure and ground state.", "In a wide-gap oxide of Ti, V, Nb, Ta, Mo or W, the gap in r²SCAN is typically 0 to 15% below the measured edge of absorption, by our tests."], "caution": "Some of these results are doubtful; see the notes after them.", "structure": {"cell": {"a": 4.836, "b": 4.583, "c": 5.467}, "sites": [["Al", "2a", 0, 0, 0], ["Ta", "2b", 0.5, 0, 0.3481], ["O", "4c", 0.1715, 0.2343, 0.271], ["O", "4c", 0.3202, 0.7166, 0.5442]], "relaxed_in": "r²SCAN", "starting_structure": "a calculated one from the Alexandria database"}, "values": {"conductivity_W_per_m_K": 4.0, "conductivity_by_axis_W_per_m_K": {"a": 4.5, "b": 4.2, "c": 3.2}, "isotopically_pure_conductivity_W_per_m_K": 4.0, "conductivity_in_100_nm_grains_W_per_m_K": 3.2, "conductivity_by_axis_within_one_100_nm_grain_W_per_m_K": {"a": 3.6, "b": 3.3, "c": 2.7}, "frequency_below_which_heat_is_carried_in_100_nm_grains_cm-1": {"50%": 90, "90%": 417}, "percent_of_heat_by_the_lowest_three_branches_in_100_nm_grains": 64, "lattice_thermal_diffusivity_mm2_per_s": 1.1, "isochoric_heat_capacity_MJ_per_m3_K": 3.7, "heat_carriers": {"median_free_path_nm": 15, "median_speed_km_per_s": 3.2, "median_lifetime_ps": 3.9, "percent_of_heat_capacity_that_carries_half_the_heat": 0.6}, "frequency_below_which_heat_is_carried_cm-1": {"50%": 76, "90%": 348}, "percent_of_heat_by_frequency_cm-1": {"0 to 100": 64, "100 to 200": 18, "200 to 300": 6, "300 to 400": 3, "400 to 500": 3, "500 to 600": 2, "over 600": 3}, "percent_of_heat_by_branch": {"1": 17, "2": 25, "3": 30, "4": 2, "5": 5, "6": 3, "7 to 36": 18}, "modes_that_carry_the_most_heat": [{"branch": 3, "at": "q = (0, 1/9, 0)", "equivalent_wavevectors": 2, "frequency_cm-1": 58, "speed_km_per_s": 6.9, "lifetime_ps": 20, "percent_of_heat": 5.8}, {"branch": 3, "at": "q = (1/9, 0, 0)", "equivalent_wavevectors": 2, "frequency_cm-1": 56, "speed_km_per_s": 6.9, "lifetime_ps": 18, "percent_of_heat": 4.7}, {"branch": 3, "at": "q = (0, 0, 1/9)", "equivalent_wavevectors": 2, "frequency_cm-1": 45, "speed_km_per_s": 6.3, "lifetime_ps": 16, "percent_of_heat": 2.9}, {"branch": 2, "at": "q = (1/9, 1/9, 0)", "equivalent_wavevectors": 4, "frequency_cm-1": 42, "speed_km_per_s": 3.5, "lifetime_ps": 24, "percent_of_heat": 2.8}, {"branch": 3, "at": "q = (1/9, 1/9, 0)", "equivalent_wavevectors": 4, "frequency_cm-1": 79, "speed_km_per_s": 6.4, "lifetime_ps": 6.8, "percent_of_heat": 2.7}, {"branch": 2, "at": "q = (1/9, 0, 1/9)", "equivalent_wavevectors": 4, "frequency_cm-1": 41, "speed_km_per_s": 3.9, "lifetime_ps": 19, "percent_of_heat": 2.5}, {"branch": 1, "at": "q = (0, 1/9, 1/9)", "equivalent_wavevectors": 4, "frequency_cm-1": 34, "speed_km_per_s": 3.1, "lifetime_ps": 26, "percent_of_heat": 2.3}, {"branch": 3, "at": "q = (1/9, 0, 1/9)", "equivalent_wavevectors": 4, "frequency_cm-1": 66, "speed_km_per_s": 6.1, "lifetime_ps": 6.5, "percent_of_heat": 2.2}], "heat_capacity_weighted_anharmonic_linewidth_percent_of_frequency": 4.5, "cubic_forces_at_classical_thermal_displacements_percent_of_harmonic": 17, "four_phonon_percent_of_heat_carrying_phonons_scattering": 6, "tunnelling_percent_of_conductivity": 19}, "ground_state": {"method": "r²SCAN", "program": "dft", "energy_above_hull_meV_per_atom": 40, "magnetic_order": "none"}, "notes_on_the_results": {"notes": ["The conductivity would be 6% higher without four-phonon scattering, and unchanged in the relaxation-time approximation.", "Our own correction for the longest sound waves, which phono3py's mesh samples poorly, gives 13% of the conductivity.", "The grains' walls are taken to scatter every phonon. The conductivity in grains includes 0.77 W/(m K) of tunnelling, which was calculated again with the walls' scattering added to the modes' widths. The values by axis within one grain include tunnelling.", "Tunnelling isn't calculated again for the mean values without four-phonon scattering and with one isotope of each element, but is held at 0.77 W/(m K).", "By the fitted force constants, the lowest optical mode at Γ is 136 cm⁻¹, moving the atoms mostly along b, with 69% of its kinetic energy on Ta, 17% on O (12% on O1) and 14% on Al; and the lowest mode of the waves that double the cell, at q = (0, 0, 1/2), is 76 cm⁻¹, with 75% of its kinetic energy on Ta and 16% on O. A mode can be low because its atoms are heavy, so these shares needn't show which atom is held most loosely.", "At 600 K its phonons are strongly damped. Heat then also shifts their frequencies, which is left out, and can change the value by a third or more.", "A separate calculation of its harmonic spectrum, by frozen waves, found no imaginary mode at its own wavevectors.", "The remaining notes are on the crystal's structure and ground state.", "The crystal lies 40 meV per atom above another structure of this formula, a measured one (COD 9004254) in space group Pbcn."]}, "run_times": {"this_property": ["Drawing of randomly displaced supercells: 2 s on 4 vCPUs (AMD EPYC).", "r²SCAN single point, 32 runs (60 atoms): from 7 s (2×2×2 k-mesh) to 11 s (12 k-points) on 16 vCPUs (AMD EPYC), summing to 4.5 min.", "r²SCAN single point, 90 runs: from 11 s (36 atoms, 2×2×2 k-mesh) to 27 s (48 atoms, 12 k-points) on 4 vCPUs (AMD EPYC), summing to 25 min.", "r²SCAN DFPT permittivity and Born charges with their ground state (12 atoms, 96 k-points, further k-points of its own for the field's response): 10 s on 16 vCPUs (AMD EPYC).", "phono3py and FourPhonon, phonon Boltzmann transport with three-phonon scattering and randomly sampled four-phonon processes, after a fit of force constants to given forces (12 atoms, 729 three-phonon q-points): 4.3 min on 16 vCPUs (AMD EPYC).", "Together these used 4.0 vCPU-hours."]}}